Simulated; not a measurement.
{"formula": "CuInO2", "space_group": "R-3m", "property": "the electronic and static permittivities, Born charges and optical vibrations at Γ", "method": {"name": "the dielectric response, starting from the crystal as relaxed in PBEsol", "program": "our DFT code", "run_in": "PBEsol", "as_run": ["Our DFT code calculated the response to a field and the vibrations at Γ by perturbation theory in PBEsol, for the relaxed crystal."], "by_quantity": ["birefringence: PBEsol, of the electrons alone, at long wavelengths; in size", "refractive index: PBEsol, of the electrons alone, at long wavelengths"], "in_general": "Perturbation theory gives the electronic permittivity and, except in most magnets, the Born charges. Where it can't take the ground state's functional, another stands in. Harmonic vibrations give the ions' part. Against measurements, r²SCAN's electronic permittivity was typically 5% off (HSE06's 2%), at worst 31% high or 66% low, and the top frequency 3%. Across 120 crystals, r²SCAN's static permittivity was typically 4% off below 20, and 21% above. Our DFT code gives the electrons' response and force constants. A repeat uses VASP. Our own scripts take slopes where runs give only forces or Berry phases, impose symmetry and sum rules, find the modes, and apply Gonze and Lee's formulas.", "caveats": ["In our tests r²SCAN's ε∞ was 7% above measurement in GaAs, but 29% in Cu₂O, whose band edge has d states."]}, "notes": ["Our DFT code calculated the response to a field and the vibrations at Γ by perturbation theory in PBEsol, for the relaxed crystal."], "caution": "Some of these results are doubtful; see the notes after them.", "structure": {"cell": {"a": 3.308, "c": 17.26}, "sites": [["Cu", "3a", 0, 0, 0], ["In", "3b", 0, 0, 0.5], ["O", "6c", 0, 0, 0.1054]], "relaxed_in": "PBEsol", "starting_structure": "a measured one from the Crystallography Open Database"}, "values": {"electronic_permittivity": 5.6, "static_permittivity": 8.9, "refractive_index": 2.367, "birefringence": 0.191, "lowest_optical_vibration_at_Γ_in_cm⁻¹": 125, "highest_vibration_at_Γ_without_the_longitudinal_shift_in_cm⁻¹": 655, "highest_vibration_at_Γ_with_the_longitudinal_shift_in_cm⁻¹": 698}, "notes_on_the_results": {"notes": ["Electronic permittivity ε∞, with the ions held: 5.90 in the plane of a and b and 5.01 along c, with a mean of 5.60. Well below the gap and above the vibrations, the mean gives a refractive index of 2.367, and the birefringence is 0.191, with the lower index for a field along c. In PBEsol, whose gaps are usually too narrow, the least direct gap is only 0.70 eV, so the index and the figures that follow from it may be too large. In our tests r²SCAN's ε∞ was 7% above measurement in GaAs, but 29% in Cu₂O, whose band edge has d states.", "Born charges in e, as means over directions: Cu +0.63 (principal values +0.21, +0.21 and +1.45), In +3.24 (principal values +2.73, +3.50 and +3.50), O −1.93.", "Static permittivity, with the ions free and the cell held: 9.79 in the plane of a and b and 7.27 along c, with a mean of 8.95. Of the 3.34 that the ions add to the mean, 2.33 comes from the vibration at 371 cm⁻¹ (kinetic energy 83% O and 15% In), 0.45 from that at 617 cm⁻¹ (76% O and 23% Cu) and 0.30 from that at 265 cm⁻¹ (47% Cu and 44% In). The lowest vibration that adds 0.1 or more is at 125 cm⁻¹ (68% Cu and 31% In), and adds 0.26. The polar vibrations' mean frequency, weighted by what each adds and taken over inverse squares, is 292 cm⁻¹.", "Optical vibrations at Γ, without the longitudinal shift, in cm⁻¹: 125* (×2), 265*, 337 (×2), 371* (×2), 617*, 655. Those marked * are infrared-active. The lowest one's kinetic energy is 68% Cu and 31% In, and the highest one's 100% O. With the field that a long polar wave brings, the highest frequency in any direction is 698 cm⁻¹, and that vibration's kinetic energy is 80% O and 17% Cu."], "on_the_method": {"caveats": ["In PBEsol, whose gaps are usually too narrow, the least direct gap is only 0.70 eV, so the index and the figures that follow from it may be too large."]}}, "run_times": {"this_calculation": ["Our DFT code, PBEsol DFPT Γ-point phonons, permittivity and Born charges with their ground state (4 atoms, 864 k-points, 864-point k-mesh for the field's response in a reduced basis): 46 s on 16 vCPUs (AMD EPYC)."]}}